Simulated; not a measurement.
{"reaction": "SnMe3F → SnMe2F + Me", "what": "Loss of Me from fluorotrimethyltin as a radical, in the gas", "ligands": {"Me": "methyl"}, "about": "Each species is calculated as one uncharged molecule in vacuum, in its lowest form found, whatever its form in a real solid, liquid or vapour. Molecules are chosen to fill series, and some have never been made.", "series": ["Loss of Me from MMe3F as a radical, in the gas", "Loss of X from SnFX3 as a radical, in the gas", "Loss of Me from SnMe3Z as a radical, in the gas", "Loss of Me from SnMeₙF₄₋ₙ as a radical, in the gas"], "method": {"program": "The DFT code, in Gaussian basis sets, with all electrons and scalar relativity (X2C).", "structures": "Shapes, conformers and spins were searched with the learned potential OrbMol-v2. The lowest few of each spin were then relaxed in PBE0-D3(BJ), which also gave the harmonic vibrations. That used x2c-TZVPPall on C and H, and the energies' basis on other atoms.", "energies": "Single points on those structures, each with a search for lower electronic states, in x2c-TZVPPall (quadruple zeta from K on) with added diffuse functions, and with no counterpoise correction. Open shells are unrestricted, and so is a singlet where that lowers it. Each species has the spin that is lowest in ωB97M-V, which is the main method. ωB97M(2) is a double hybrid.", "CCSD(T)": "On restricted Hartree–Fock orbitals, in x2c-TZVPPall, plus MP2's change on going to x2c-QZVPPall with added diffuse functions. Hf to Hg instead have cc-pwCVTZ-PP and cc-pwCVQZ-PP, with core potentials. The valence is correlated, with any shells just under it, and the rest is frozen. It isn't extrapolated to a complete basis.", "thermal_terms": "An ideal gas at 1 bar, of rigid rotors with PBE0-D3(BJ)'s unscaled harmonic vibrations. The entropy of modes under about 100 cm⁻¹ is damped by Grimme's formula. Only one conformer counts, so entropies and free energies of floppy molecules are rough. All the methods share these terms, and the spin–orbit shift.", "charges_and_bond_orders": "Intrinsic charges and spin populations come from the DFT code's own form of intrinsic atomic orbitals, and bond orders are Wiberg–Mayer indices in similar orbitals.", "spin_orbit_coupling": "Its shift is that of self-consistent two-component PBE0, in a triple-zeta basis with spin–orbit core potentials on heavy atoms. A light degenerate radical has its first-order lowering instead, and a free F, Cl or Br atom has its hydride's shift plus that lowering (an atom's from the DFT code's built-in PBE atom)."}, "check_against_measurements": "On 36 measured main-group bond enthalpies (nearly all to H, halogens or alkyls, and none of them to Ga or In), ωB97M-V is off by a mean of 10 kJ/mol (3.1%), and passes the marks that were set beforehand. Its changes between like molecules are 18% off, and 40 of the 40 clear ones have the right sign. The other methods' mean errors are PBE0-D3(BJ) 4.7% on 39, r²SCAN-D4 5.4% on 39, ωB97M(2) 3.3%, CCSD(T) 3.3% on 38. Cases that the two ωB97M functionals were probably fitted to don't count for those.", "check_of_the_search": "Of 139 random reactions that were searched again, with 2.5 times the effort and other random starts, 0 of 263 species and 2 of 32 saddles came out over 4 kJ/mol lower. The largest fall in a barrier was 41 kJ/mol (13%). The reaction enthalpies moved by a mean of 0.1 kJ/mol (0.04%). That leaves out 1 whose repeat hadn't ended.", "products_less_reactants": {"enthalpy_at_298_K_kJ_per_mol": {"ωB97M-V": 293.2, "PBE0-D3(BJ)": 283.7, "r²SCAN-D4": 264.0, "ωB97M(2)": 298.0, "CCSD(T)": 295.0}, "agreement": "The 5 values agree on its sign. They span 34 kJ/mol, or 12% of ωB97M-V's.", "its_parts_kJ_per_mol": {"ωB97M-V electronic energy": 308.0, "spin–orbit shift": -0.2, "PBE0-D3(BJ) zero-point energy": -18.7, "heating to 298 K": 4.1}, "PBE0-D3(BJ)_entropy_at_298_K_J_per_mol_K": 164, "ωB97M-V_Gibbs_energy_at_1_bar_kJ_per_mol": {"298 K": 244, "500 K": 210, "700 K": 176}, "D3(BJ)_dispersion's_part_of_PBE0's_value_kJ_per_mol": 6.2}, "the_broken_bond_in_PBE0-D3(BJ)": {"ligand": "Me", "distances_Å": {"Sn–C": 2.133}, "bond_order": 0.87, "relaxed_force_constant_N_per_m": 220, "ligand's_intrinsic_charge_e": -0.28, "ligand's_Bader_charge_e": -0.36, "electronic_energy_to_part_the_unrelaxed_fragments_kJ_per_mol": 331, "their_relaxation_afterwards_kJ_per_mol": {"the rest": -2, "the ligand": -31}}, "ceilings_on_the_rate": {"method": "A rough ceiling, as no path was searched: the equilibrium constant, times the rate at which the two products would rejoin if every collision of hard spheres 5 Å across did so, and at most kT/h. A barrier to rejoining, a change of spin or the need to line up makes the real rate lower, perhaps by powers of ten. It's the forward rate alone, in the high-pressure limit, so a small molecule at a reactor's pressure can be far slower, and a surface far faster. The rates aren't checked against measurements, and an error of 10 kJ/mol changes one 8-fold at 300 °C. The methods share their entropies, whose error can be tenfold too, and isn't in the spread.", "200 °C": {"log10_of_the_rate_per_s": {"ωB97M-V": -13.7, "PBE0-D3(BJ)": -12.6, "r²SCAN-D4": -10.5, "ωB97M(2)": -14.2, "CCSD(T)": -13.9}, "spread_across_methods_in_powers_of_ten": 3.8, "in_ωB97M-V": {"set_by": "the products' parting", "ΔH_kJ_per_mol": 293, "log10_of_the_prefactor_of_exp(−ΔH/RT)_per_s": 18.7}}, "300 °C": {"log10_of_the_rate_per_s": {"ωB97M-V": -8.0, "PBE0-D3(BJ)": -7.2, "r²SCAN-D4": -5.4, "ωB97M(2)": -8.5, "CCSD(T)": -8.2}, "spread_across_methods_in_powers_of_ten": 3.1, "in_ωB97M-V": {"set_by": "the products' parting", "ΔH_kJ_per_mol": 293, "log10_of_the_prefactor_of_exp(−ΔH/RT)_per_s": 18.7}}, "400 °C": {"log10_of_the_rate_per_s": {"ωB97M-V": -4.1, "PBE0-D3(BJ)": -3.3, "r²SCAN-D4": -1.8, "ωB97M(2)": -4.4, "CCSD(T)": -4.2}, "spread_across_methods_in_powers_of_ten": 2.6, "in_ωB97M-V": {"set_by": "the products' parting", "ΔH_kJ_per_mol": 292, "log10_of_the_prefactor_of_exp(−ΔH/RT)_per_s": 18.6}}}, "species": [{"species": "SnMe3F", "name": "fluorotrimethyltin", "formula": "C3H9FSn", "spin": "singlet", "starts_relaxed": {"by the learned potential": 16, "by DFT, until clearly higher": 1}, "in_PBE0-D3(BJ)": {"bonds_to_the_centre": [{"ligand": "Me", "count": 3, "distances_Å": {"Sn–C": 2.132}, "bond_order": 0.87, "relaxed_force_constant_N_per_m": 221, "ligand's_intrinsic_charge_e": -0.28}, {"ligand": "F", "count": 1, "distances_Å": {"Sn–F": 1.945}, "bond_order": 0.57, "relaxed_force_constant_N_per_m": 328, "ligand's_intrinsic_charge_e": -0.63}], "angles_degrees": {"C–Sn–C": [115], "C–Sn–F": [104]}, "centre's_charge_e": {"intrinsic": 1.47, "Bader": 1.84}, "dipole_moment_D": 3.24, "highest_filled_level_eV": -8.1, "orbital_gap_eV": 7.56, "zero_point_energy_kJ_per_mol": 287.9, "entropy_at_298_K_J_per_mol_K": 397, "strongest_harmonic_infrared_bands_[cm⁻¹,km/mol]": [[161, 32], [548, 63], [584, 86], [721, 36], [787, 152]], "atoms_Å": "Sn 0.000 0.000 0.000; C 1.853 -1.055 -0.023; H 1.681 -2.097 0.242; H 2.533 -0.611 0.702; H 2.308 -1.010 -1.013; C 0.176 2.116 -0.201; H 0.880 2.495 0.539; H -0.796 2.579 -0.036; H 0.531 2.378 -1.197; C -1.541 -0.882 -1.181; H -2.483 -0.368 -0.994; H -1.651 -1.931 -0.910; H -1.302 -0.812 -2.242; F -0.634 -0.232 1.824"}}, {"species": "SnMe2F", "name": "fluorodimethyltin", "formula": "C2H6FSn", "spin": "doublet", "⟨S²⟩_in_ωB97M-V": 0.753, "starts_relaxed": {"by the learned potential": 16, "by DFT, until clearly higher": 1}, "in_PBE0-D3(BJ)": {"bonds_to_the_centre": [{"ligand": "Me", "count": 2, "distances_Å": {"Sn–C": 2.159}, "bond_order": 0.9, "relaxed_force_constant_N_per_m": 188, "ligand's_intrinsic_charge_e": -0.25}, {"ligand": "F", "count": 1, "distances_Å": {"Sn–F": 1.949}, "bond_order": 0.61, "relaxed_force_constant_N_per_m": 320, "ligand's_intrinsic_charge_e": -0.62}], "angles_degrees": {"C–Sn–C": [113], "C–Sn–F": [101]}, "centre's_charge_e": {"intrinsic": 1.12, "Bader": 1.4}, "centre's_intrinsic_spin_population": 0.72, "dipole_moment_D": 3.12, "highest_filled_level_eV": -6.04, "orbital_gap_eV": 2.94, "zero_point_energy_kJ_per_mol": 191.0, "entropy_at_298_K_J_per_mol_K": 366, "strongest_harmonic_infrared_bands_[cm⁻¹,km/mol]": [[152, 16], [513, 30], [576, 92], [734, 26], [779, 37]], "atoms_Å": "Sn 0.000 0.000 0.000; C -1.422 -0.075 -1.623; H -1.836 -1.077 -1.712; H -0.941 0.212 -2.557; H -2.217 0.631 -1.377; C 0.752 1.990 0.372; H 1.344 2.336 -0.474; H 1.360 1.991 1.274; H -0.115 2.638 0.513; F -1.163 -0.269 1.541"}}, {"species": "Me", "name": "methyl radical", "formula": "CH3", "smiles": "[CH3]", "spin": "doublet", "⟨S²⟩_in_ωB97M-V": 0.753}], "run_times": ["search over shapes, conformers and spins, with the learned potential OrbMol-v2, 3 runs (4 to 14 atoms): 14 to 44 s each on 4 vCPUs (AMD EPYC).", "PBE0-D3(BJ) relaxations and vibrations, in the DFT code, 3 runs (4 to 14 atoms): 14 to 159 s each on 4 vCPUs (AMD EPYC, Intel Xeon).", "single points in four functionals, with PBE0's charges and bond orders, in the DFT code, 3 runs (4 to 14 atoms): 15 to 107 s each on 4 vCPUs (AMD EPYC).", "PBE0 single points without and with spin–orbit coupling, in the DFT code, 3 runs (4 to 14 atoms): 3 to 39 s each on 4 vCPUs (AMD EPYC).", "CCSD(T) in a triple-zeta basis, and MP2 in a quadruple-zeta one, in the DFT code, 2 runs (10 to 14 atoms): 70 to 73 s each on 16 vCPUs (AMD EPYC).", "CCSD(T) in a triple-zeta basis, and MP2 in a quadruple-zeta one, in the DFT code (4 atoms): 4 s on 4 vCPUs (AMD EPYC).", "PBE0-D3(BJ) single points of the two unrelaxed fragments, in the DFT code (10 atoms): 6 s on 4 vCPUs (AMD EPYC)."]}